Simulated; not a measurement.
{"material": "amorphous Si₅₉Al₂₀Li₁₂Y₉ oxide", "family": "silicate glasses and oxynitrides", "design": {"base": "Si", "second": "Al", "second_percent": 20, "third": "Y", "third_percent": 9, "fourth": "Li", "fourth_percent": 12, "nitrogen": 0}, "nominal_atomic_percent": {"Al": 7.48, "Li": 4.49, "O": 62.62, "Si": 22.06, "Y": 3.36}, "method": "One cell of this glass, which learned potentials quenched from the melt and DFT then relaxed. One cell's values scatter about the glass's. Springs kept the hot anions from pairing. So fast a quench leaves more disorder than a real glass has, and the composition may really crystallise or unmix. VASP then calculated the cells in r²SCAN+rVV10 at one k-point, without spin. A cell counts as relaxed if no force is over 0.15 eV/Å. A learned potential proposes how the ions follow a strain or a field, and directions in which it slides are pinned. That can leave one cell's modulus a fifth too high. The moduli are Voigt's averages, an upper bound. Neighbours are counted within 1.32 times the cation's usual distance to its three nearest anions, and their means are over the cations. The mean bond length averages each kind of bond's median. The formation energy is from the elements' crystals and molecules, whose runs had their own cutoff and k-meshes, with no correction. The electrons' responses are plain r²SCAN's. The spectrum is of independent electrons on a finer mesh, with the empty bands raised by HSE06's shift. Tauc's line is fitted where α is 30,000 to 200,000 per cm, and no gap is given where it ends well below the cells' lowest transitions. The index is at 633 nm, from ε∞ in a finite field, with that spectrum's dispersion.", "check_against_measurements": {"summary": "Against measurements on dense films and bulk glasses of oxides and oxynitrides, this method's mean error, and its root-mean-square error in a change, were: density 1% low and 5% (45 cases); Young's modulus 18% low and 21% (29 cases); index 1% high and 3% (34 cases); dielectric constant κ 3% low and 37% (76 cases); Tauc gap 13% low and 23% (31 cases, and 1 with no value). Over amorphous materials of all sorts, they were 1% high and 2% for 50 bond lengths, and 1% high and 13% for 53 coordination numbers. No formation energy or thermal conductivity was compared.", "properties": {"density": {"bar": "met", "least_change_taken_as_resolved": "12%"}, "Young's modulus": {"bar": "missed, with an error in a change of 21% (23% among films), against a bar of 11% and 64% for predicting no change", "least_change_taken_as_resolved": "26%"}, "refractive index": {"bar": "missed, with an error in a change of 4.1% among films, against a bar of 3.5% and 19% for predicting no change", "least_change_taken_as_resolved": "7%"}, "dielectric constant κ": {"bar": "missed, with an error in a change of 37% (45% among films), against a bar of 15% and 90% for predicting no change", "least_change_taken_as_resolved": "57%"}, "Tauc gap": {"bar": "missed, with an error in a change of 23%, against a bar of 9% and 39% for predicting no change", "least_change_taken_as_resolved": "26%"}, "mean bond length": {"bar": "missed, with an error in a change of 2.7% among films, against a bar of 2% and 22% for predicting no change", "least_change_taken_as_resolved": "4%"}, "mean coordination number": {"bar": "missed, with an error in a change of 13% (15% among films), against a bar of 10% and 69% for predicting no change", "least_change_taken_as_resolved": "17%"}}}, "atoms_in_the_cell": {"Al": 7, "Li": 5, "O": 63, "Si": 22, "Y": 4}, "density_g_per_cm3": 2.754, "youngs_modulus_gpa": 89.082, "mean_coordination": 4.289, "mean_bond_length_angstrom": 1.822, "formation_energy_ev_per_atom": -3.077, "static_dielectric_constant": 6.147, "refractive_index": 1.575, "tauc_gap_ev": 6.716, "bulk_modulus_gpa": 67.217, "shear_modulus_gpa": 34.821, "electronic_dielectric_constant": 2.448, "hse06_gap_between_levels_at_gamma_ev": 5.965, "failures": [], "structure_from_the_learned_potential": {"cubic_cell_side_angstrom": 10.997, "positions_angstrom": {"Al": [[8.351, 9.403, 2.265], [9.027, 9.401, 5.241], [6.528, 5.865, 7.66], [8.753, 2.669, 1.4], [10.798, 0.144, 6.934], [3.646, 3.385, 1.004], [10.85, 3.06, 3.217]], "Li": [[4.583, 7.591, 8.262], [2.219, 1.415, 6.524], [6.974, 2.905, 9.357], [9.675, 8.922, 8.65], [5.45, 8.918, 1.187]], "O": [[2.655, 0.187, 8.283], [2.149, 9.692, 10.323], [0.071, 9.55, 3.788], [1.154, 4.105, 7.213], [7.633, 6.321, 6.349], [10.673, 1.311, 3.615], [7.063, 4.301, 8.077], [2.337, 4.483, 4.959], [9.255, 0.044, 6.097], [8.482, 10.47, 0.884], [5.814, 7.429, 4.845], [0.824, 0.95, 10.181], [2.577, 6.174, 2.137], [3.689, 8.96, 6.974], [8.831, 7.361, 9.586], [0.306, 6.839, 3.097], [0.279, 3.485, 9.644], [8.175, 3.473, 5.656], [7.254, 6.444, 0.449], [7.363, 1.642, 2.144], [7.923, 1.981, 7.923], [3.522, 3.506, 2.727], [2.123, 2.778, 0.441], [1.333, 8.757, 1.632], [3.293, 6.968, 5.228], [9.688, 8.386, 1.859], [1.377, 8.395, 6.069], [8.356, 10.312, 9.151], [4.851, 4.982, 4.502], [9.62, 4.059, 7.846], [3.168, 9.339, 4.296], [7.47, 5.737, 2.983], [6.747, 8.901, 10.61], [4.604, 0.405, 3.581], [6.933, 8.369, 2.253], [5.021, 2.36, 0.735], [0.427, 6.05, 0.513], [0.121, 6.099, 5.792], [0.746, 4.307, 2.478], [10.829, 3.779, 4.881], [3.47, 7.673, 0.217], [8.597, 7.712, 4.483], [7.61, 2.897, 0.087], [7.379, 9.105, 6.161], [9.955, 8.526, 6.558], [3.672, 9.815, 1.658], [3.915, 0.403, 6.15], [0.274, 10.17, 8.351], [4.111, 2.578, 5.087], [10.446, 2.428, 0.934], [9.11, 3.369, 2.984], [6.287, 6.956, 8.989], [5.128, 6.689, 1.94], [3.961, 4.957, 0.254], [0.381, 7.038, 8.23], [4.949, 6.079, 6.96], [6.39, 1.077, 5.418], [1.003, 0.198, 5.611], [8.459, 10.308, 3.768], [1.988, 0.299, 3.109], [6.487, 0.533, 10.723], [0.121, 1.761, 7.528], [5.311, 10.543, 8.266]], "Si": [[6.496, 1.821, 0.737], [7.606, 10.331, 10.564], [0.703, 2.406, 10.883], [7.296, 7.655, 5.453], [4.751, 6.317, 5.373], [3.809, 6.288, 1.101], [1.003, 5.794, 1.995], [7.323, 7.422, 10.151], [0.039, 3.246, 8.035], [3.372, 10.456, 3.148], [2.6, 8.967, 0.686], [6.77, 6.762, 1.994], [4.846, 1.142, 5.024], [8.165, 3.41, 7.266], [0.921, 4.656, 5.684], [2.885, 8.459, 5.612], [0.193, 7.508, 6.711], [3.943, 10.508, 7.513], [3.677, 3.897, 4.228], [0.666, 0.082, 4.034], [0.073, 8.378, 2.587], [1.435, 10.746, 9.315]], "Y": [[8.274, 1.459, 4.259], [10.411, 5.888, 9.698], [7.255, 10.982, 7.404], [8.923, 5.295, 4.45]]}}, "structure_relaxed_by_dft": {"cubic_cell_side_angstrom": 10.996, "positions_angstrom": {"Al": [[8.354, 9.41, 2.263], [9.026, 9.406, 5.232], [6.525, 5.862, 7.657], [8.751, 2.672, 1.398], [10.798, 0.157, 6.93], [3.64, 3.377, 1.008], [10.843, 3.064, 3.235]], "Li": [[4.556, 7.548, 8.276], [2.217, 1.417, 6.545], [6.942, 2.89, 9.346], [9.672, 8.918, 8.634], [5.444, 8.902, 1.183]], "O": [[2.659, 0.174, 8.283], [2.131, 9.679, 10.322], [0.064, 9.552, 3.791], [1.153, 4.134, 7.225], [7.619, 6.324, 6.342], [10.675, 1.317, 3.608], [7.054, 4.295, 8.068], [2.336, 4.474, 4.961], [9.258, 0.054, 6.087], [8.487, 10.47, 0.879], [5.804, 7.428, 4.836], [0.821, 0.946, 10.177], [2.587, 6.18, 2.177], [3.685, 8.947, 6.968], [8.842, 7.345, 9.583], [0.3, 6.836, 3.115], [0.284, 3.486, 9.644], [8.171, 3.473, 5.651], [7.256, 6.443, 0.456], [7.361, 1.644, 2.141], [7.923, 1.973, 7.921], [3.525, 3.497, 2.728], [2.119, 2.776, 0.443], [1.332, 8.75, 1.643], [3.279, 6.957, 5.225], [9.687, 8.386, 1.856], [1.367, 8.414, 6.044], [8.363, 10.302, 9.135], [4.853, 4.974, 4.502], [9.617, 4.052, 7.836], [3.183, 9.329, 4.283], [7.464, 5.731, 2.993], [6.761, 8.895, 10.608], [4.609, 0.408, 3.577], [6.94, 8.371, 2.26], [5.016, 2.358, 0.73], [0.453, 6.053, 0.539], [0.122, 6.112, 5.793], [0.755, 4.297, 2.495], [10.823, 3.783, 4.895], [3.453, 7.66, 0.223], [8.6, 7.714, 4.479], [7.608, 2.909, 0.086], [7.372, 9.113, 6.141], [9.942, 8.532, 6.552], [3.671, 9.818, 1.649], [3.917, 0.391, 6.146], [0.27, 10.171, 8.338], [4.104, 2.573, 5.095], [10.434, 2.432, 0.921], [9.108, 3.373, 2.983], [6.291, 6.95, 8.991], [5.128, 6.702, 1.94], [3.942, 4.953, 0.265], [0.4, 7.067, 8.226], [4.945, 6.076, 6.958], [6.394, 1.081, 5.42], [1.005, 0.204, 5.607], [8.46, 10.315, 3.763], [1.989, 0.295, 3.105], [6.499, 0.539, 10.709], [0.145, 1.769, 7.523], [5.32, 10.526, 8.261]], "Si": [[6.495, 1.824, 0.732], [7.614, 10.33, 10.552], [0.699, 2.402, 10.88], [7.288, 7.659, 5.441], [4.743, 6.314, 5.369], [3.804, 6.285, 1.118], [1.015, 5.789, 2.027], [7.331, 7.412, 10.15], [0.044, 3.255, 8.033], [3.376, 10.456, 3.143], [2.591, 8.963, 0.688], [6.772, 6.764, 2.003], [4.845, 1.138, 5.026], [8.163, 3.406, 7.262], [0.922, 4.667, 5.688], [2.881, 8.455, 5.599], [0.192, 7.526, 6.702], [3.947, 10.493, 7.51], [3.676, 3.891, 4.231], [0.663, 0.085, 4.031], [0.071, 8.374, 2.595], [1.43, 10.737, 9.31]], "Y": [[8.272, 1.467, 4.262], [10.462, 5.916, 9.713], [7.258, 10.979, 7.395], [8.924, 5.302, 4.455]]}}, "run_times": ["melt and quench on the learned potential PET-MAD-S 1.6 (with VASP's single points, to correct its pressure), 6 runs (97 to 102 atoms): 5,626 to 6,113 s each on 4 vCPUs (AMD EPYC).", "r²SCAN+rVV10 relaxation in VASP, 6 runs (97 to 102 atoms): 251 to 597 s each on 16 vCPUs (AMD EPYC, Intel Xeon).", "r²SCAN response to a field in VASP, 4 runs (97 to 102 atoms): 879 to 1,656 s each on 16 vCPUs (AMD EPYC, Intel Xeon).", "r²SCAN+rVV10 force constants in VASP, 4 runs (97 to 102 atoms): 413 to 1,032 s each on 16 vCPUs (AMD EPYC, Intel Xeon).", "r²SCAN+rVV10 elastic constants in VASP, 6 runs (97 to 102 atoms): 747 to 1,016 s each on 16 vCPUs (AMD EPYC).", "HSE06 levels in VASP, 4 runs (97 to 102 atoms): 152 to 181 s each on 16 vCPUs (AMD EPYC, Intel Xeon).", "r²SCAN optical spectrum in VASP, 4 runs (97 to 102 atoms): 478 to 643 s each on 16 vCPUs (AMD EPYC).", "r²SCAN response to a field in VASP (again, by damped steps, as the Born charges had missed their sum rule), 2 runs (97 to 102 atoms): 1,238 to 1,553 s each on 16 vCPUs (Intel Xeon)."]}